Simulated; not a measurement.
{"formula": "GdCuO3", "space_group": "R-3c", "property": "Bader charges", "method": {"name": "r²SCAN, with Bader's analysis of the density", "program": "our DFT code", "known_error": "In our tests on over 100 crystals, our DFT code's and VASP's mean charges of an element differed by 0.01 e in the median, and by about 0.3 e at most, in perchlorates, where our DFT code's match a calculation with all the electrons."}, "notes": ["A Bader charge is not an oxidation state: in a salt it's usually smaller, and in an alloy it also counts how the atoms share the space.", "Our own script averages the atoms' charges, and gives any maximum of the density on a bond between two like atoms of a non-metal or metalloid to those atoms.", "The remaining notes are on the crystal's structure and ground state.", "r²SCAN can choose the wrong magnetic order, or give one to a crystal that really has none."], "caution": "The crystal's structure or ground state is in some doubt; see the notes after the results.", "values": {"mean_charges_e": {"Gd": 2.18, "Cu": 1.42, "O": -1.2}, "mean_basin_volumes_Å3": {"Gd": 14.0, "Cu": 7.1, "O": 11.0}}, "structure": {"cell": {"a": 5.44, "c": 12.682}, "sites": [["Gd", "6a", 0, 0, 0.25], ["Cu", "6b", 0, 0, 0], ["O", "18e", 0.4195, 0, 0.25]], "relaxed_in": "r²SCAN", "starting_structure": "a calculated one from the Alexandria database"}, "ground_state": {"method": "r²SCAN", "program": "our DFT code", "energy_above_hull_meV_per_atom": 44, "magnetic_order": "antiferromagnetic"}, "notes_on_the_results": {"notes": ["The remaining notes are on the crystal's structure and ground state.", "Another structure of this formula, one built by analogy in space group Pnma, lies 16 meV per atom below the crystal.", "Without a U, the gap in r²SCAN of a compound with moments on an open d shell can be several times too narrow."]}, "run_times": {"this_property": ["Our DFT code, r²SCAN single point with Bader charges (10 atoms, 7×7×7 k-mesh, spin-polarised): 86 s on 4 vCPUs (AMD EPYC)."]}}